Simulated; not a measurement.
{"material": "amorphous Si oxynitride with 75% N", "nominal_atomic_percent": {"N": 44.44, "O": 14.81, "Si": 40.74}, "how_its_cells_were_made": "The learned potential PET-MAD-S 1.6 cooled 6 melts of about 102 atoms (starting temperature 3800 to 4300 K) at 84 to 94 K/ps, with its pressure corrected to DFT's, to 45% of their starting temperature, and then to 300 K in a few ps. VASP, in r²SCAN+rVV10 without spin, then relaxed each glass's atoms and volume at 0 K. Springs kept the hot anions from pairing. So fast a quench leaves more disorder than a real glass has, and the composition may really crystallise or unmix.", "cells": 6, "density": {"method": "The volume that VASP's r²SCAN+rVV10 gave after the learned potential's quench.", "known_error": "It was 4% from the measured density (root mean square) in 45 oxide glasses and dense films.", "g_per_cm3": 2.91}, "thermal_conductivity": {"method": "Calculated by the harmonic theory of Allen and Feldman, in r²SCAN+rVV10 without spin, by our plane-wave PAW DFT code. That relaxed each cell's atoms again at its volume, to 0.003 eV/Å, and found its force constants by perturbation theory, at 500 eV and Γ. They were interpolated to 4×4×4 wavevectors, with the long-ranged forces of the Born charges. A mode's diffusivity sums its couplings to the others by the heat flux, and we gave that sum's delta function a Gaussian's standard deviation of 1.7 to 1.9 meV, which is four spacings of the lower half of the modes. The modes have Bose–Einstein statistics, and the structure is frozen at every temperature. Anharmonicity, the long free paths of sound waves, any electrons' heat and a film's interfaces are left out.", "known_error": "It usually reads low, and it failed its check on films. For about 55 bulk oxide glasses at room temperature, it gave a median 0.8 of the measured value, and 0.65 to 1.1 for eight in ten. About a quarter of those were measured as diffusivities, which we multiplied by our own heat capacities. For 19 oxide and nitride films the median was 0.8 too, but that range was 0.5 to 1.6, and it predicted the changes between one laboratory's films no better than assuming none. In–Zn and In–Ga–Zn oxides read 0.45 to 0.75, and no oxide of Hf or Zr could be checked. Other temperatures are nearly unchecked, and the cold values can be much lower still, as Si₃N₄'s was at 100 K.", "numerical_tests": "In tests on three to fourteen oxide cells each, other k-points, a higher cutoff or HSE06 moved the value at 300 K by under 2%. Twice the atoms moved Al₂O₃'s by 2%, and SiO₂'s by −1 ± 8%. VASP's force constants, with our own sum, agreed within 3% in two cells.", "cautions": ["Some of these results are doubtful; see the notes after them."], "at_300_k_w_per_m_k": 1.3, "its_standard_error_over_the_cells": 0.03, "by_cell_at_300_k_w_per_m_k": {"1": 1.38, "2": 1.33, "3": 1.33, "4": 1.2, "5": 1.22, "6": 1.38}, "thermal_diffusivity_at_300_k_mm2_per_s": 0.648, "by_temperature_w_per_m_k": {"100 K": 0.474, "150 K": 0.768, "200 K": 0.997, "250 K": 1.17, "300 K": 1.3, "400 K": 1.48, "500 K": 1.6, "600 K": 1.67}, "notes_on_the_results": {"cautions": ["In every cell, halving or doubling the Gaussian changes the value at 100 K by 11 to 19%."]}}, "minimum_thermal_conductivity": {"method": "Cahill and Pohl's formula, for comparison, with the speeds of sound from Voigt's averages of VASP's r²SCAN+rVV10 elastic constants. For those a learned potential proposed how the ions follow a strain.", "known_error": "For about 75 oxides and nitrides, the value at 300 K was a median 1.0 times the measured one, and 0.7 to 1.6 for eight in ten. Such cells' Young's moduli average about a fifth under the measured ones, so the speeds are probably a tenth low.", "longitudinal_and_transverse_speeds_km_per_s": [9.27, 5.42], "at_300_k_w_per_m_k": 1.5, "at_high_temperature_w_per_m_k": 2.2}, "thermodynamics": {"method": "Our harmonic sums over the same r²SCAN+rVV10 modes of our DFT code, at constant volume.", "known_error": "They weren't checked against measurements. They leave out anharmonicity, expansion, the glass transition and the configurational entropy.", "heat_capacity_j_per_g_k": {"100 K": 0.172, "150 K": 0.321, "200 K": 0.462, "250 K": 0.585, "300 K": 0.691, "400 K": 0.85, "500 K": 0.957, "600 K": 1.03}, "vibrational_entropy_at_300_k_j_per_k_and_mole_of_atoms": 10.5, "zero_point_energy_mev_per_atom": 111.0}, "vibrations": {"method": "Our sums over the same harmonic r²SCAN+rVV10 modes and Allen–Feldman diffusivities of our DFT code, with the cells pooled. A participation ratio is 1 where all atoms share a mode's energy equally.", "known_error": "They weren't checked against measurements. In four cells of various glasses, VASP's wavenumbers agreed within about 5 cm⁻¹ (root mean square). So small a cell describes the lowest band poorly, and overstates a localised mode's participation ratio.", "columns": ["per cent of the modes", "their mean diffusivity in mm²/s", "per cent of the conductivity at 300 K", "their mean participation ratio at Γ", "per cent of the infrared intensity at Γ, by the Born charges of every cell"], "by_wavenumber_per_cm": {"0 to 100": [1.1, 2.604, 7.5, 0.26, 0.1], "100 to 200": [7.8, 0.945, 19.5, 0.45, 0.4], "200 to 300": [11.5, 0.78, 22.0, 0.48, 1.1], "300 to 400": [13.1, 0.705, 20.4, 0.49, 2.7], "400 to 500": [12.0, 0.573, 13.3, 0.48, 6.2], "500 to 600": [8.0, 0.489, 6.3, 0.46, 5.1], "600 to 700": [8.6, 0.405, 4.6, 0.38, 6.6], "700 to 800": [8.9, 0.253, 2.4, 0.32, 13.7], "800 to 900": [8.8, 0.211, 1.5, 0.25, 25.4], "900 to 1000": [8.3, 0.241, 1.2, 0.23, 20.5], "1000 to 1100": [6.6, 0.283, 0.9, 0.2, 11.8], "1100 to 1200": [3.9, 0.21, 0.3, 0.11, 4.0], "1200 to 1300": [1.2, 0.063, 0.0, 0.03, 1.6], "1300 to 1400": [0.3, 0.05, 0.0, 0.02, 0.6], "1400 to 1500": [0.1, 0.028, 0.0, 0.02, 0.2]}}, "dielectric_response": {"method": "Perturbation theory in r²SCAN+rVV10 by our DFT code, on a shifted 2×2×2 mesh, with the ions' part from the harmonic modes at Γ. One soft mode can dominate that part in a cell, so these are medians over every cell.", "known_error": "These weren't themselves checked against measurements. In 356 oxide cells both constants were a median 2% above those of a method in VASP, whose static constant erred by about 25% against measured oxides. That one was 1.6 to 1.8 times too high for five of nine films with much La or Zr, and only 0.4 to 0.6 of the four highest measured constants, those of Nb₂O₅, SrTa₂O₆, LaLuO₃ and a bismuth borate.", "electronic_dielectric_constant": 3.65, "static_dielectric_constant": 7.38, "mean_born_charges_e": {"N": -2.33, "O": -1.97, "Si": 3.26}}, "run_times": ["r²SCAN+rVV10 relaxation, perturbation theory with a field and Allen–Feldman sums in our DFT code, 6 runs (96 to 103 atoms): 322 to 457 s each on 16 vCPUs (AMD EPYC)."]}